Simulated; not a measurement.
{"formula": "K2HgGeBr6", "space_group": "R3", "property": "refractive index and optical absorption", "method": {"name": "r²SCAN+rVV10 by independent particles, moved to HSE06's gap, without excitons, local fields, phonons or spin–orbit coupling", "program": "dft", "known_error": "In our tests on 54 crystals with direct gaps over 1.2 eV, it missed the refractive index measured below the gap by 3% on average, while Abbe numbers were about a quarter too high, and absorption near the edge was often only half the measured."}, "notes": ["The onsets share the error of HSE06's gap. In our tests on 31 oxides and halides of Zn, Cd, Ga, In, Ge, Sn or Sb, HSE06's gap was nearly always narrower than the measured one, by 0.55 eV on average.", "Coordinates of k are in the reciprocal axes of the conventional cell."], "caution": "The crystal's structure or ground state is in some doubt; see the notes after the results.", "structure": {"cell": {"a": 7.717, "c": 18.475}, "sites": [["K", "3a", 0, 0, 0], ["K", "3a", 0, 0, 0.4993], ["Hg", "3a", 0, 0, 0.265], ["Ge", "3a", 0, 0, 0.7656], ["Br", "9b", 0.0073, 0.4226, 0.5198], ["Br", "9b", 0.0878, 0.7542, 0.3538]], "relaxed_in": "r²SCAN+rVV10", "starting_structure": "a calculated one from the Alexandria database"}, "values": {"refractive_index_at_long_wavelengths": 2.3, "electronic_permittivity": 5.27, "refractive_index_at_589_nm": 4.09, "refractive_index_at_589_nm_by_polarisation": {"across c": 4.23, "along c": 3.8}, "birefringence_at_long_wavelengths": 0.026, "birefringence_at_589_nm": 0.426, "abbe_number": null, "onset_of_direct_absorption_at_1_per_μm_eV": 2.11, "onset_above_band_gap_eV": 0.8, "onset_of_direct_absorption_at_10_per_μm_eV": 2.11, "direct_absorption_at_589_nm_per_μm": 0, "efficiency_of_an_ideal_solar_cell_0.5_μm_thick_by_direct_absorption_percent": 11.1}, "ground_state": {"method": "r²SCAN+rVV10", "program": "dft", "energy_above_hull_meV_per_atom": 48, "magnetic_order": "none"}, "notes_on_the_results": {"notes": ["Every transition is moved up by 0.50 eV, which makes the least direct gap 2.11 eV, as in HSE06. The band gap in HSE06 is 1.31 eV, and without phonons nothing is absorbed between the two.", "The transition across r²SCAN+rVV10's least direct gap, at a point near k = (0.56, −0.19, 0.67), is allowed: its Kane energy 2|p|²/m is 1.92 eV, as a mean over polarisations (2.4 across c and 0.92 along c).", "Up to 9 eV, the mean ε₂, smoothed by 0.1 eV, has peaks of 8.7 at 2.2 eV, 4.8 at 4.5 eV and 4.5 at 5.4 eV.", "The mean index doesn't rise from 656 nm to 486, where it is 2.84 and 1.65, so it has no Abbe number.", "Sunlight (AM1.5G) offers 35.7 mA/cm² above the band gap of 1.31 eV, of which a film 500 nm thick on a mirror, with no reflection at its front, absorbs 12.3 by direct transitions. With only the radiative loss of a perfect absorber with that gap, a film's efficiency would be 11.1%. With so indirect a gap a real film also absorbs with a phonon's help, as silicon does, and could be far more efficient.", "The remaining notes are on the crystal's structure and ground state.", "The crystal's relaxation moved far from the starting structure.", "At its size, the gap in r²SCAN+rVV10 is typically 20 to 40% too narrow, by our tests, and can be under half the real one."]}, "run_times": {"this_property": ["HSE06 single point with band energies (10 atoms, 4×4×4 k-mesh, bands at 2 k-points): 49 s on 16 vCPUs (Intel Xeon).", "r²SCAN+rVV10 single point with independent-particle optics (10 atoms, 4×4×4 k-mesh, 103 bands, k·p interpolation between the k-points): 57 s on 4 vCPUs (Intel Xeon).", "r²SCAN+rVV10 single point with independent-particle optics (10 atoms, 4×4×4 k-mesh, 1 k-point for the optics, 20 empty bands): 38 s on 4 vCPUs (Intel Xeon).", "Together these used 19 vCPU-minutes."]}}